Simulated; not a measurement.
{"formula": "Ho2O3", "space_group": "P-3m1", "property": "elastic stiffness", "method": {"name": "r²SCAN, from the stresses under strains of about 1% with the atoms relaxed, at 0 K", "program": "our DFT code", "known_error": "In our tests of r²SCAN on semiconductors and insulators without moments, the bulk modulus was typically 6% from the measured one (167 crystals), and the shear modulus 4%, mostly too high (57)."}, "notes": ["The constants are the independent ones, in Voigt's notation, with x along a and y in the plane of a and b.", "The first three moduli are a polycrystal's, as Hill's means of Reuss's and Voigt's bounds, and they give the sound speeds and the Debye temperature. The hydrostatic bulk modulus is a single crystal's, in the limit of zero pressure. The minimum conductivity is Cahill's estimate of what vibrations alone would carry in the same solid fully disordered, at high temperature, and isn't the crystal's.", "An elastically stable crystal can still have unstable vibrations.", "With 4f held in the core, any softening from those electrons' order or their response to a strain is left out. In our tests on 19 such crystals of trivalent lanthanides, eight of them elements, the bulk modulus was typically 4% from the measured one.", "The remaining notes are on the crystal's structure and ground state.", "Ho is calculated as trivalent, with its 4f electrons held in the core, so their moment and levels are left out. Its PAW file is pslibrary's, regenerated with an added f projector that was set by agreement with VASP.", "The gap in r²SCAN is usually too narrow, but the 4f levels that are left out, above all Pr's and Tb's, can really lie inside a wide gap, and make the real one narrower still."], "caution": "Some of these results are doubtful; see the notes after them.", "values": {"bulk_modulus_GPa": 161, "shear_modulus_GPa": 55.2, "young_modulus_GPa": 149, "poisson_ratio": 0.35, "elastically_stable": true, "elastic_constants_GPa": {"C11": 279, "C12": 158, "C13": 108, "C33": 193, "C44": 92.5, "C14": 55.2}, "density_g_per_cm3": 9.51, "hydrostatic_bulk_modulus_GPa": 156, "bulk_modulus_bounds_GPa": [156, 166], "shear_modulus_bounds_GPa": [36.3, 74.1], "universal_anisotropy_index": 5.3, "bulk_over_shear_modulus": 2.92, "young_moduli_along_x_y_z_GPa": [92.6, 92.6, 140], "linear_compressibilities_along_x_y_z_per_TPa": [1.39, 1.39, 3.63], "longitudinal_sound_speed_km_per_s": 4.97, "transverse_sound_speed_km_per_s": 2.41, "mean_sound_speed_km_per_s": 2.71, "debye_temperature_K": 341, "minimum_lattice_thermal_conductivity_W_per_m_K": 0.98}, "measured": ["Measured on Ho2O3 (Mn2O3 type, Ia-3): Debye temperature 376.9 K (polycrystal, 298 K, from elastic constants).", "Measured on Ho2O3 (Ia-3): Poisson's ratio 0.29 (polycrystal, sonic resonance).", "Measured on Ho2O3 (Mn2O3 type, Ia-3): Poisson's ratio 0.29 (polycrystal, 298 K, resonance).", "Measured on Ho2O3 (Ia-3): Young's modulus 175 GPa.", "Measured on Ho2O3 (Ia-3): Young's modulus 172 GPa (ceramic, 298 K, extrapolated to zero porosity).", "Measured on Ho2O3 (Mn2O3 type, Ia-3): bulk modulus 133.7 GPa (polycrystal, 298 K, isothermal, resonance).", "Measured on Ho2O3 (Ia-3): bulk modulus 155 GPa (powder, equation of state).", "Measured on Ho2O3 (Ia-3): bulk modulus 134 GPa (293 K).", "Measured on Ho2O3 (cubic, Ia-3): density 8.41 g/cm³ (theoretical density).", "Measured on Ho2O3 (Mn2O3 type, Ia-3): density 8.414 g/cm³ (298 K, X-ray).", "Measured on Ho2O3 (Mn2O3 type, Ia-3): longitudinal speed of sound 5.139 km/s (polycrystal, 298 K, resonance).", "Measured on Ho2O3 (Ia-3): shear modulus 66.9 GPa (ceramic, 298 K, extrapolated to zero porosity).", "Measured on Ho2O3 (Ia-3): shear modulus 65.54 GPa (polycrystal, sonic resonance).", "Measured on Ho2O3 (Mn2O3 type, Ia-3): transverse speed of sound 2.793 km/s (polycrystal, 298 K, resonance)."], "structure": {"cell": {"a": 3.63, "c": 5.781}, "sites": [["Ho", "2d", "1/3", "2/3", 0.2493], ["O", "1a", 0, 0, 0], ["O", "2d", "1/3", "2/3", 0.646]], "relaxed_in": "r²SCAN", "starting_structure": "a calculated one from the Open Quantum Materials Database"}, "ground_state": {"method": "r²SCAN", "program": "our DFT code", "energy_above_hull_meV_per_atom": 52, "magnetic_order_without_4f_moments": "none"}, "notes_on_the_results": {"notes": ["The crystal is so anisotropic that its polycrystal's shear modulus, and what follows from that, is only a rough guide.", "The remaining notes are on the crystal's structure and ground state.", "The crystal lies 52 meV per atom above another structure of this formula, a measured one (COD 2101512) in space group Ia-3."]}, "run_times": {"this_property": ["Our DFT code, r²SCAN relaxation in a fixed cell for the elastic constants, 4 runs (5 atoms, 320 k-points): from 11 s (3 steps) to 15 s (4 steps) on 4 vCPUs, summing to 48 s."]}}